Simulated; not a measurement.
{"formula": "RhRuNbO6", "space_group": "P-31c", "property": "Bader charges", "method": {"name": "r²SCAN, with Bader's analysis of the density", "program": "our DFT code", "known_error": "In our tests on over 100 crystals, our DFT code's and VASP's mean charges of an element differed by 0.01 e in the median, and by about 0.3 e at most, in perchlorates, where our DFT code's match a calculation with all the electrons."}, "notes": ["A Bader charge is not an oxidation state: in a salt it's usually smaller, and in an alloy it also counts how the atoms share the space.", "Our own script averages the atoms' charges, and gives any maximum of the density on a bond between two like atoms of a non-metal or metalloid to those atoms.", "Electrons between the atoms, as in an electride, count as an atom's unless the density has a maximum there.", "The remaining notes are on the crystal's structure and ground state.", "Without a U, r²SCAN can turn an insulating oxide or halide with moments into a metal.", "r²SCAN can give a metal moments that are too large, or that the real one lacks, and can choose the wrong order."], "caution": "The crystal's structure or ground state is in some doubt; see the notes after the results.", "structure": {"cell": {"a": 4.965, "c": 9.029}, "sites": [["Rh", "2c", "1/3", "2/3", 0.25], ["Ru", "2b", 0, 0, 0], ["Nb", "2d", "2/3", "1/3", 0.25], ["O", "12i", 0.0095, 0.3307, 0.625]], "relaxed_in": "r²SCAN", "starting_structure": "a calculated one from the Alexandria database"}, "values": {"mean_charges_e": {"Rh": 1.36, "Ru": 1.98, "Nb": 2.78, "O": -1.02}, "mean_basin_volumes_Å3": {"Rh": 11.6, "Ru": 10.5, "Nb": 8.9, "O": 10.9}}, "ground_state": {"method": "r²SCAN", "program": "our DFT code", "energy_above_hull_meV_per_atom": 66, "magnetic_order": "ferromagnetic"}, "notes_on_the_results": {"notes": ["The remaining notes are on the crystal's structure and ground state.", "The Ru ions lie on a symmetry axis and, by a rough count from the net moment, may have their d level partly filled. Uniform strains that split it led to no clearly lower state, but no run started from a Jahn–Teller distortion that alternates from ion to ion. So r²SCAN could have missed a gap that needs such a distortion, or an order of the orbitals or charges.", "The ground state leaves out spin–orbit coupling, which is strong on Ru, and can change or remove the moments, and with them the order and any gap."]}, "run_times": {"this_property": ["Our DFT code, r²SCAN single point with Bader charges (18 atoms, 768 k-points, spin-polarised): 27 s on 16 vCPUs (AMD EPYC)."]}}